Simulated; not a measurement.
{"series": "Grain boundaries in Ir (fcc): the misorientation of the (114) twin, on other planes through [1-10]", "what_changes": "the plane's inclination to (114)", "about": "These values are gathered from the members' own records, and the series may have further members that aren't given here. A pair of members is compared in the methods that have both. The methods disagree on it if two put it in opposite orders, each by more than any stated margin, and it's otherwise too close to tell if one is within that margin. Signs are counted likewise. A percentage is null where the mean size is within the margin. Agreement between methods doesn't show that they're right.", "quantities": [{"quantity": "the boundary's energy, in J/m²", "methods_and_checks": ["DFT at 0 K in the DFT code, on the lowest form that a search with potentials found, but for any that was set aside. r²SCAN relaxed it, and PBEsol and RPBE are single points, scaled to their own bulk volumes. The parted faces keep the boundary's repeat, with no larger reconstruction, and may keep part of the boundary. This sort missed its lab check, of clean boundaries in metals. The median of three of our higher-energy boundaries stood for a polycrystal. The energies were measured hot, and ours are at 0 K. Works of separation are unchecked."], "members": [{"member": "0.0°, Σ9 (114)[1-10] symmetric tilt boundary", "note": "Few or none of the search's random starts led straight to this form, so a lower one may well exist. With all its atoms free, the cleaved cell's thin grains or its second boundary changed, and r²SCAN's work of separation was 4.76 J/m². So the half of it around that boundary was held, which can leave the work a few per cent high.", "r²SCAN": 1.63, "PBEsol": 1.736, "RPBE": 1.478}, {"member": "13.3°, Σ9 (5 5 11)/(1 1 13)[1-10] asymmetric tilt boundary", "r²SCAN": 1.435, "PBEsol": 1.536, "RPBE": 1.305}, {"member": "35.3°, Σ9 (111)/(-1-15)[1-10] asymmetric tilt boundary", "r²SCAN": 1.493, "PBEsol": 1.618, "RPBE": 1.362}, {"member": "54.7°, Σ9 (552)/(-1-12)[1-10] asymmetric tilt boundary", "r²SCAN": 1.435, "PBEsol": 1.58, "RPBE": 1.322}, {"member": "64.8°, Σ9 (771)/(-5-57)[1-10] asymmetric tilt boundary", "note": "The grains are distorted even in their middles (an atom's neighbours lie up to 0.13 Å from their places), so the two boundaries interact. ", "r²SCAN": 1.435, "PBEsol": 1.574, "RPBE": 1.314}, {"member": "74.2°, Σ9 (11 11 -1)/(-1-11)[1-10] asymmetric tilt boundary", "r²SCAN": 1.504, "PBEsol": 1.637, "RPBE": 1.372}, {"member": "90.0°, Σ9 (221)[1-10] symmetric tilt boundary", "r²SCAN": 1.286, "PBEsol": 1.424, "RPBE": 1.18}], "agreement": {"margin": 0.02, "all methods": {"on_each_member's_sign": {"agree": 7, "disagree": 0}, "on_each_pair's_order": {"agree": 17, "disagree": 0, "too_close_to_tell": 4}}, "PBEsol against r²SCAN": {"on_each_member's_sign": {"agree": 7, "disagree": 0}, "on_each_pair's_order": {"agree": 17, "disagree": 0, "too_close_to_tell": 4}, "mean_difference": 0.127, "mean_absolute_difference_as_percent_of_the_mean_size": 8.7, "mean_absolute_difference_in_changes_between_members_as_percent_of_their_mean_size": 17.2}, "RPBE against r²SCAN": {"on_each_member's_sign": {"agree": 7, "disagree": 0}, "on_each_pair's_order": {"agree": 17, "disagree": 0, "too_close_to_tell": 4}, "mean_difference": -0.126, "mean_absolute_difference_as_percent_of_the_mean_size": 8.7, "mean_absolute_difference_in_changes_between_members_as_percent_of_their_mean_size": 15.1}}}, {"quantity": "the work of separation, in J/m²", "methods_and_checks": ["DFT at 0 K in the DFT code, on the lowest form that a search with potentials found, but for any that was set aside. r²SCAN relaxed it, and PBEsol and RPBE are single points, scaled to their own bulk volumes. The parted faces keep the boundary's repeat, with no larger reconstruction, and may keep part of the boundary. This sort missed its lab check, of clean boundaries in metals. The median of three of our higher-energy boundaries stood for a polycrystal. The energies were measured hot, and ours are at 0 K. Works of separation are unchecked."], "members": [{"member": "0.0°, Σ9 (114)[1-10] symmetric tilt boundary", "note": "Few or none of the search's random starts led straight to this form, so a lower one may well exist. With all its atoms free, the cleaved cell's thin grains or its second boundary changed, and r²SCAN's work of separation was 4.76 J/m². So the half of it around that boundary was held, which can leave the work a few per cent high.", "r²SCAN": 4.85, "PBEsol": 5.19, "RPBE": 3.98}, {"member": "13.3°, Σ9 (5 5 11)/(1 1 13)[1-10] asymmetric tilt boundary", "r²SCAN": 4.77, "PBEsol": 5.14, "RPBE": 3.91}, {"member": "35.3°, Σ9 (111)/(-1-15)[1-10] asymmetric tilt boundary", "r²SCAN": 4.22, "PBEsol": 4.45, "RPBE": 3.4}, {"member": "54.7°, Σ9 (552)/(-1-12)[1-10] asymmetric tilt boundary", "r²SCAN": 4.79, "PBEsol": 5.07, "RPBE": 3.89}, {"member": "64.8°, Σ9 (771)/(-5-57)[1-10] asymmetric tilt boundary", "note": "The grains are distorted even in their middles (an atom's neighbours lie up to 0.13 Å from their places), so the two boundaries interact. ", "r²SCAN": 4.47, "PBEsol": 4.71, "RPBE": 3.6}, {"member": "74.2°, Σ9 (11 11 -1)/(-1-11)[1-10] asymmetric tilt boundary", "r²SCAN": 4.24, "PBEsol": 4.5, "RPBE": 3.42}, {"member": "90.0°, Σ9 (221)[1-10] symmetric tilt boundary", "r²SCAN": 4.45, "PBEsol": 4.71, "RPBE": 3.59}], "agreement": {"margin": 0.04, "all methods": {"on_each_member's_sign": {"agree": 7, "disagree": 0}, "on_each_pair's_order": {"agree": 18, "disagree": 0, "too_close_to_tell": 3}}, "PBEsol against r²SCAN": {"on_each_member's_sign": {"agree": 7, "disagree": 0}, "on_each_pair's_order": {"agree": 18, "disagree": 0, "too_close_to_tell": 3}, "mean_difference": 0.283, "mean_absolute_difference_as_percent_of_the_mean_size": 6.2, "mean_absolute_difference_in_changes_between_members_as_percent_of_their_mean_size": 19.3}, "RPBE against r²SCAN": {"on_each_member's_sign": {"agree": 7, "disagree": 0}, "on_each_pair's_order": {"agree": 18, "disagree": 0, "too_close_to_tell": 3}, "mean_difference": -0.857, "mean_absolute_difference_as_percent_of_the_mean_size": 18.9, "mean_absolute_difference_in_changes_between_members_as_percent_of_their_mean_size": 10.6}}}, {"quantity": "the excess volume, in Å³/Å²", "methods_and_checks": ["DFT at 0 K in the DFT code, on the lowest form that a search with potentials found, but for any that was set aside. r²SCAN relaxed it, and PBEsol and RPBE are single points, scaled to their own bulk volumes. The parted faces keep the boundary's repeat, with no larger reconstruction, and may keep part of the boundary. This sort missed its lab check, of clean boundaries in metals. The median of three of our higher-energy boundaries stood for a polycrystal. The energies were measured hot, and ours are at 0 K. Works of separation are unchecked."], "members": [{"member": "0.0°, Σ9 (114)[1-10] symmetric tilt boundary", "note": "Few or none of the search's random starts led straight to this form, so a lower one may well exist. With all its atoms free, the cleaved cell's thin grains or its second boundary changed, and r²SCAN's work of separation was 4.76 J/m². So the half of it around that boundary was held, which can leave the work a few per cent high.", "r²SCAN": 0.31}, {"member": "13.3°, Σ9 (5 5 11)/(1 1 13)[1-10] asymmetric tilt boundary", "r²SCAN": 0.21}, {"member": "35.3°, Σ9 (111)/(-1-15)[1-10] asymmetric tilt boundary", "r²SCAN": 0.27}, {"member": "54.7°, Σ9 (552)/(-1-12)[1-10] asymmetric tilt boundary", "r²SCAN": 0.29}, {"member": "64.8°, Σ9 (771)/(-5-57)[1-10] asymmetric tilt boundary", "note": "The grains are distorted even in their middles (an atom's neighbours lie up to 0.13 Å from their places), so the two boundaries interact. ", "r²SCAN": 0.3}, {"member": "74.2°, Σ9 (11 11 -1)/(-1-11)[1-10] asymmetric tilt boundary", "r²SCAN": 0.32}, {"member": "90.0°, Σ9 (221)[1-10] symmetric tilt boundary", "r²SCAN": 0.3}]}]}